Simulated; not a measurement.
{"formula": "V6FeRu5", "space_group": "Immm", "property": "magnetocrystalline anisotropy and orbital moments", "method": {"name": "r²SCAN with spin–orbit coupling, in the projected form, by second variation, summed by tetrahedra", "program": "dft", "known_error": "On 20 ferromagnetic metals in our tests, given their measured structures and orders, it had the measured easy direction for 16 and the anisotropy constant within a factor of two for 10, but another order can reverse its sign. r²SCAN has no unique form for spins that can tilt. On 60 random magnets with small cells, in the DFT code but with smearing, older PAW data and coarser k-meshes, the spin–orbit part in its multicollinear form, which we trust less, differed from the projected form's by a median of 21%, and had the other sign for 6. In the projected form, second variation came within 10% of self-consistent runs for 56 of the 58 of those that had both."}, "notes": ["In the calculated order, spins are opposed in all of the Fe–V2 pairs at 2.53 Å and in all of the Fe–V1 pairs at 2.55 Å. An element's sites are numbered as they come in the structure. The real crystal's pattern can be another.", "The anisotropy is for 0 K, and includes the dipolar energy. We haven't tested the orbital moments against measurements.", "The remaining notes are on the crystal's structure and ground state.", "r²SCAN puts the magnetic metals Cr, Fe and Co too low in energy beside many of their compounds, so one that has been made can seem unstable, most of all where that element is among its competing phases.", "r²SCAN can give a metal moments that are too large, or that the real one lacks, and can choose the wrong order."], "caution": "Some of these results are doubtful; see the notes after them.", "values": {"anisotropy_constant_MJ_per_m3": 0.073, "anisotropy_energy_meV_per_magnetic_atom": 0.01, "easy_axis": "a", "hard_axis": "b", "direction_is_clear_of_the_k_point_error": false, "spin_magnetisation_T": 0.06, "orbital_moments_μB": {"spins along a": {"V1": -0.005, "V2": -0.011, "Fe": 0.039, "Ru1": 0.01, "Ru2": 0.012, "Ru3": 0.01}, "spins along c": {"V1": -0.017, "V2": -0.005, "Fe": 0.039, "Ru1": 0.013, "Ru2": 0.011, "Ru3": 0.01}}}, "structure": {"cell": {"a": 4.21, "b": 5.946, "c": 12.718}, "sites": [["V", "4g", 0, 0.2423, 0], ["V", "8l", 0, 0.2548, 0.3374], ["Fe", "2b", 0, 0.5, 0.5], ["Ru", "2c", 0.5, 0.5, 0], ["Ru", "4i", 0, 0, 0.1703], ["Ru", "4j", 0.5, 0, 0.3324]], "relaxed_in": "r²SCAN", "starting_structure": "a calculated one from the Alexandria database"}, "ground_state": {"method": "r²SCAN", "program": "dft", "energy_above_hull_meV_per_atom": 41, "magnetic_order": "ferrimagnetic"}, "notes_on_the_results": {"notes": ["Spin–orbit coupling is added to the collinear state by second variation. In r²SCAN the spin moments within atomic spheres are V1 0.78, V2 0.55, Fe −2.61, Ru1 −0.23, Ru2 −0.19, Ru3 −0.16 μB. The magnetic atoms are taken to be those of V1, V2 and Fe.", "The easiest direction comes out as a. Spins along c cost 0.0104 meV per magnetic atom more, and along b, the hardest, 0.0195. The barrier between the first two is K = 0.073 MJ/m³, to within about 0.046 from the k-points and how they are summed. K is too near its error, so which direction is easier isn't settled.", "In meV per magnetic atom, the energy along c less that along a is made of +0.0060 from spin–orbit coupling in second variation with smearing, +0.0055 from removing the smearing and −0.0010 from the dipolar fields between the atoms (without a sample's shape). Half the change in each element's spin–orbit energy is V +0.0032, Fe −0.0019, Ru +0.0048. That splits what two elements cause together equally between them, and would add up to the first part if second order were exact. The shares leave out what removing the smearing adds, so they are at best a rough guide to which element causes the anisotropy.", "Orbital moments are means over a site's atoms, projected on orthogonalised (Löwdin) atomic orbitals, in second variation, and positive where parallel to the atom's spin.", "The anisotropy field 2|K|/M would be 3.18 T and the hardness 5.24, but no field, magnetic hardness or energy product is given as a value, since K's sign isn't settled.", "The dipolar part is summed over the spin density of the run without spin–orbit coupling. It leaves out each atom's field on itself, taking an atom to be all the points that lie nearest to it. With touching spheres as the atoms, it would be −0.0011 meV per magnetic atom, in place of −0.0010.", "In its projected form, r²SCAN sees the spin density only along the direction that is being tested, so a tilt of the spins away from that direction has no exchange field.", "The finest k-mesh has 1,944 points. The directions' energies are summed on it by tetrahedra, which have no smearing but converge more slowly with the k-mesh. The density, the spin and orbital moments and the elements' shares have a Gaussian smearing of 0.1 eV. The PAW data and the cutoff, of 561 eV, are the defaults of the DFT code."]}, "run_times": {"this_property": ["r²SCAN single point (12 atoms, 243 k-points, spin-polarised): 65 s on 4 vCPUs (Intel Xeon).", "NumPy and SciPy, dipolar sum over the spin density: 10 s on 4 vCPUs (Intel Xeon).", "r²SCAN single point with force-theorem magnetic anisotropy, continued from the converged state (12 atoms, 243 k-points, 1,944-point k-mesh for the non-self-consistent bands, spin-polarised): 13 min on 4 vCPUs (Intel Xeon).", "Together these used 56 vCPU-minutes."]}}